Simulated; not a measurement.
{"formula": "Mg2Pd8Bi", "space_group": "Immm", "property": "plasma frequency and Fermi velocity", "method": {"name": "r²SCAN", "program": "The DFT code and BoltzTraP2 26.3.1", "known_error": "In our tests on 28 metals, its plasma frequencies missed the measured ones by 13% in the median and were mostly too high, most of all in the magnets Fe and FeSn, at 1.7 and 2.6 times the measured."}, "notes": ["BoltzTraP2 interpolated the bands from 454 irreducible k-points. The sums over the Fermi surface are at 300 K, without spin–orbit coupling. The plasma frequency is Drude's, unscreened. All electrons are taken to have one mean free path λ, which isn't calculated. Correlations that make electrons heavier are left out."], "structure": {"cell": {"a": 4.527, "b": 5.926, "c": 13.671}, "sites": [["Mg", "4i", 0, 0, 0.1852], ["Pd", "4g", 0, 0.2289, 0], ["Pd", "4j", 0.5, 0, 0.3262], ["Pd", "8l", 0, 0.2674, 0.346], ["Bi", "2c", 0.5, 0.5, 0]], "relaxed_in": "r²SCAN", "starting_structure": "a calculated one from the Alexandria database"}, "values": {"plasma_frequency_eV": 4.2, "rms_fermi_velocity_1e5_m_per_s": 5.81, "resistivity_times_mean_free_path_1e-16_ohm_m2": 17.2, "lowest_plasma_frequency_eV": 3.75, "highest_plasma_frequency_eV": 4.66, "resistivity_times_mean_free_path_along_best_axis_1e-16_ohm_m2": 15.1, "resistivity_times_mean_free_path_along_worst_axis_1e-16_ohm_m2": 21.7}, "ground_state": {"method": "r²SCAN", "program": "dft", "energy_above_hull_meV_per_atom": 85, "magnetic_order": "none"}, "notes_on_the_results": {"notes": ["The plasma frequency is 4.66 eV along c, 4.13 along a and 3.75 along b, with a root mean square of 4.20. On their own k-mesh, these sums have 0.33 states per eV and atom at the Fermi level.", "The resistivity times λ is 15.1 × 10⁻¹⁶ Ω m² along c, 16.1 along a and 21.7 along b, with a harmonic mean of 17.2.", "The remaining notes are on the crystal's structure and ground state.", "Another structure of this formula, one from Alexandria in space group C2/m, lies 59 meV per atom below the crystal."]}, "run_times": {"this_property": ["r²SCAN single point with band energies, 5 runs (11 atoms, 240 k-points): from 13 s (bands at 77 k-points) to 43 s (bands at 320 k-points) on 16 vCPUs (Intel Xeon), summing to 2.0 min.", "BoltzTraP2, band interpolation and Boltzmann transport, 3 runs (11 atoms, 6 bands): from 6 s (192 irreducible k-points) to 7 s (77 irreducible k-points) on 4 vCPUs (AMD EPYC), summing to 19 s.", "Together these used 34 vCPU-minutes."]}}